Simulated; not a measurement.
{"subject": "Segregation of N to the coincidence interface of Cu(111) with N-terminated wurtzite AlN(000-1)", "series": ["Guests at the coincidence interface of Cu(111) with N-terminated wurtzite AlN(000-1), in which the guest changes", "N at the interfaces of Cu (fcc), in which the other material or the faces that meet changes"], "method": "Plane-wave PAW r²SCAN, at a cutoff of 510 eV, with no spin–orbit coupling, zero-point energy or entropy. The periodic cell has 160 sites and one guest for every 0.72 nm² of the interface, 9.1 Å from its images. Its size is fixed, and its second interface, whose atoms are held, is 14.5 Å away across the Cu. The learned potential PET-MAD proposed forms at the interface from 66 starts. r²SCAN relaxed 8 of those forms, mostly the likeliest to be lowest. The perfect crystal, in a cell of 108 sites, was searched likewise. The starts had the guest both on sites and in holes, and an atom that it replaces goes to the perfect crystal. A guest beside a vacancy wasn't tried, and a large one may lie lower there. Nor was it tried on the sites of the AlN or inside that, where it may lie lower. Relaxations ran to 0.015 eV/Å, looser than the program's default, on 6 k-points with a Gaussian smearing of 0.25 eV. Each energy is a single point on 34 k-points, at a smearing of 0.15 eV, with a search for lower electronic states, extrapolated to no smearing. In those the program solves a few k-points and interpolates to the rest, which isn't its default, and the search's trials take a coarser mesh. The other cells' meshes are about as dense. The other methods are such single points on r²SCAN's lowest structures, scaled to their own volume of Cu: PBEsol (480 eV, lengths × 0.9964) and RPBE (480 eV, lengths × 1.0269). Neighbours are an element's atoms up to 1.25 times as far as its nearest. A segregation energy is a form's energy less that of the guest's lowest form in the perfect crystal, so a negative one means that the interface binds it. Whether the guest would dissolve or precipitate isn't tested.", "known_errors": "In our tests on 6 cases at interfaces, twice the area moved the lowest segregation energy by 0.04 eV on average (8% of the mean size, and at most 0.11 eV), and the change in the work of separation by 0.07 eV on average (8% of the mean size, and at most 0.18 eV). Harder searches on other potentials found a form over 0.05 eV lower, in the bulk or at the interface, in none of 20 random cases, and on the faces in 4 of 20. None of those tests had a compound wire or SiO2. ", "lab_check": "Too few measurements could be compared to pass or fail our segregation energies at interfaces. Against the only one, a loosely measured enthalpy at Al's interface with Al₂O₃, r²SCAN bound the guest too weakly, by 57% of the measured size.", "clean_interface": {"method": "r²SCAN", "surface_cells_of_wire_and_partner": [13, 9], "angle_between_their_shortest_lattice_vectors_deg": 13.9, "wire_strain_percent": 0, "partner_principal_strains_percent": [-2.2, -2.2], "wire_thickness_A": 14.5, "partner_thickness_A": 10.3, "wire_atoms_in_a_full_layer": 13, "wire_atoms_added_at_the_interface": -3, "wires_outer_layers": [{"atoms": 10, "spacing_from_the_partners_first_layer_A": 1.85}], "pairs_across_the_interface": {"Cu-Al": {"shortest_A": 2.76, "within_3.04_A": {"pairs_per_nm2": 25.0, "mean_A": 2.9}}, "Cu-N": {"shortest_A": 1.92, "within_2.44_A": {"pairs_per_nm2": 16.7, "mean_A": 2.06}}}, "work_of_separation_J_m2": 4.02, "parted_face": "The faces keep the interface's own arrangement or number of atoms, so they aren't both perfect.", "work_of_adhesion_against_a_perfect_face_J_m2": 3.29, "work_of_parting_one_layer_within_the_wire_J_m2": 3.4, "found_by": "learned potentials' searches over translations and the number of the wire's atoms, with the lowest forms relaxed in r²SCAN. The orientation and termination were chosen, and the interface was kept sharp."}, "in_the_perfect_crystal": [{"form": "interstitial", "r²SCAN": {"nearest_site_of_the_clean_cell_A": 1.79, "guest_to_neighbours_A": {"Cu": [1.91, 1.91, 1.91, 1.91, 1.91, 1.91]}, "guest_Voronoi_volume_A3": 7.0, "largest_move_of_the_host_A": 0.13, "guest_Bader_charge_e": -1.26}}, {"form": "off its site, with one Cu site left empty 1.6 Å away", "r²SCAN": {"site_without_the_guest": {"neighbours": "12 Cu at a mean 2.53 Å", "Voronoi_volume_A3": 11.4}, "guest_off_that_site_A": 1.63, "guest_to_neighbours_A": {"Cu": [1.88, 1.89, 1.89, 1.89, 1.98]}, "guest_Voronoi_volume_A3": 9.6, "largest_move_of_the_host_A": 0.1, "guest_Bader_charge_e": -1.16, "above_the_lowest_eV": 0.8}}], "at_the_interface": [{"form": "interstitial, 1.8 Å from the plane", "such_places_per_nm2": 4.17, "r²SCAN": {"nearest_site_of_the_clean_cell_A": 1.68, "guest_to_neighbours_A": {"Cu": [1.9, 1.94, 1.94, 1.98, 2.01, 2.07]}, "guest_Voronoi_volume_A3": 8.1, "largest_move_of_the_host_A": 0.39, "guest_Bader_charge_e": -1.18, "segregation_energy_eV": -0.55}}, {"form": "interstitial, 1.8 Å from the plane", "such_places_per_nm2": 4.17, "r²SCAN": {"nearest_site_of_the_clean_cell_A": 1.61, "guest_to_neighbours_A": {"Cu": [1.88, 1.9, 1.93, 1.96, 2.02, 2.03]}, "guest_Voronoi_volume_A3": 7.8, "largest_move_of_the_host_A": 0.28, "guest_Bader_charge_e": -1.2, "segregation_energy_eV": -0.47}}, {"form": "interstitial, 1.7 Å from the plane", "such_places_per_nm2": 4.17, "r²SCAN": {"nearest_site_of_the_clean_cell_A": 1.72, "guest_to_neighbours_A": {"Cu": [1.92, 1.93, 1.93, 1.98, 2.07, 2.08]}, "guest_Voronoi_volume_A3": 8.4, "largest_move_of_the_host_A": 0.32, "guest_Bader_charge_e": -1.18, "segregation_energy_eV": -0.37}}, {"form": "interstitial, 1.8 Å from the plane", "such_places_per_nm2": 4.17, "r²SCAN": {"nearest_site_of_the_clean_cell_A": 1.69, "guest_to_neighbours_A": {"Cu": [1.89, 1.9, 1.93, 1.97, 2.01, 2.14]}, "guest_Voronoi_volume_A3": 8.2, "largest_move_of_the_host_A": 0.34, "guest_Bader_charge_e": -1.17, "segregation_energy_eV": -0.36}}, {"form": "interstitial, 1.8 Å from the plane", "such_places_per_nm2": 1.39, "r²SCAN": {"nearest_site_of_the_clean_cell_A": 1.77, "guest_to_neighbours_A": {"Cu": [1.95, 1.95, 1.95, 1.95, 1.95, 1.95]}, "guest_Voronoi_volume_A3": 7.7, "largest_move_of_the_host_A": 0.19, "guest_Bader_charge_e": -1.19, "segregation_energy_eV": -0.28}}, {"form": "in place of Cu, 1.8 Å from the plane", "such_places_per_nm2": 1.39, "r²SCAN": {"site_without_the_guest": {"neighbours": "3 N at a mean 2.41 Å, 6 Cu at a mean 2.50 Å and 3 Al at a mean 2.88 Å", "Voronoi_volume_A3": 13.0}, "guest_off_that_site_A": 1.01, "guest_to_neighbours_A": {"Cu": [1.98, 1.98, 1.98, 2.0, 2.01, 2.01]}, "guest_Voronoi_volume_A3": 8.7, "largest_move_of_the_host_A": 0.72, "guest_Bader_charge_e": -1.14, "segregation_energy_eV": -0.2}}], "lowest_form": {"segregation_energy_eV": {"r²SCAN": -0.55, "PBEsol": -0.56, "RPBE": -0.5}, "agreement": "The methods agree on the sign. In r²SCAN, PBEsol and RPBE the interface binds the guest. They span 0.06 eV, or 11% of the largest."}, "cohesion": {"method": "The cell is parted between its two materials by 13 Å of vacuum, with a dipole correction, and relaxed. The change in the work of separation is the guest's energy on the faces less that in its lowest form at the interface (Rice and Wang's measure), so a positive one strengthens it and a negative one embrittles it. This is ideal brittle parting, with no plasticity, and it matters only as far as the guest gathers there. r²SCAN relaxed 8 of the potential's forms on the faces. Places that would also send a loosely bound Cu atom of the face to the perfect crystal aren't counted. The two materials stay joined at the cell's second interface.", "lab_check": "This sort missed its lab check, of the sign of a guest's effect on adhesion. With the guest in the lowest form that counted on either face, r²SCAN (in some cases r²SCAN+rVV10) had the right sign in 12 of 13 cases where it lowers a measured adhesion, and in 6 of 11 where it raises one (3 of 11 before we found values on oxides' faces unsound, and stopped counting them). With the guest kept on the wire's face those were 9 of 13 and 9 of 11. Most of the measurements are loose, and a bare face can be far more reactive than a real one.", "doubts": ["Some of these results are doubtful; see the notes after them."], "with_the_guest_on_the_face_of_the_wire": {"form": "added, 0.2 Å beyond the outermost plane of the face of Cu", "r²SCAN": {"guest_to_neighbours_A": {"Cu": [1.87, 1.89, 1.98, 2.02, 2.18]}, "largest_move_of_the_host_A": 1.05, "guest_Bader_charge_e": -1.16, "change_in_work_function_eV": 0.01, "segregation_energy_eV": -0.95}, "change_in_work_of_separation_eV_per_guest": {"r²SCAN": -0.4, "PBEsol": -0.42, "RPBE": -0.26}, "at_this_coverage": {"r²SCAN": {"J_m2": -0.09, "percent_of_the_clean_work": -2.2}}, "agreement": "The methods agree on the sign. In r²SCAN, PBEsol and RPBE it lowers the work of this parting, which isn't the easiest. They span 0.16 eV, or 38% of the largest."}, "with_the_guest_on_the_face_of_the_other_material": {"form": "added, 2.2 Å beyond the outermost plane of the face of AlN", "r²SCAN": {"guest_to_neighbours_A": {"N": [1.09]}, "largest_move_of_the_host_A": 1.31, "guest_Bader_charge_e": 0.17, "change_in_work_function_eV": 0.58, "segregation_energy_eV": -1.92}, "change_in_work_of_separation_eV_per_guest": {"r²SCAN": -1.36, "PBEsol": -2.17, "RPBE": -2.4}, "at_this_coverage": {"r²SCAN": {"J_m2": -0.3, "percent_of_the_clean_work": -7.5}}, "agreement": "The methods agree on the sign. In r²SCAN, PBEsol and RPBE it lowers the work of separation of the interface. They span 1.04 eV, or 43% of the largest."}, "notes_on_the_results": {"doubts": ["Relaxed again without the guest, the host of the form on the Cu ends in another form, 1.17 eV below the clean parted cell in r²SCAN. The guest's energies there count from that host. If it takes that form only once the guest has gone, they're too high by as much.", "In r²SCAN, PBEsol and RPBE, on the faces, the cell without the guest is magnetic, and the guest can change its moments.", "The clean Cu parts more easily within itself, so this isn't where the joint would break, and its own atoms may also gain by staying on the other face.", "So its faces are metastable, and the value of a guest that disturbs them is unsure by up to about 1.5 eV."]}}, "structure": {"about": "The lowest form at the interface, relaxed in r²SCAN, in Å, from the guest outwards. The interface is normal to z.", "cell": [[8.849, 2.19, 0.0], [-6.321, 6.569, 0.0], [0.0, 0.0, 24.717]], "atoms": "N 0.00 0.00 0.00; Cu 0.08 -1.33 -1.35; Cu -0.20 1.74 0.83; Cu 1.67 -0.53 0.83; Cu -1.33 0.87 -1.19; Cu 1.32 0.96 -1.17; Cu -1.12 -1.55 0.78; Cu -2.96 0.22 0.81; Cu -2.61 -1.28 -1.20; N -0.35 1.51 2.74; Cu 2.65 -1.30 -1.24; Al 0.06 -0.20 3.26; N -1.19 -1.44 2.71; N 1.75 -0.71 2.73; Cu 0.01 3.13 -1.23; Cu 2.71 1.97 0.81; Cu -1.25 -0.54 -3.30; Cu 1.31 -0.52 -3.30; Cu 0.01 1.65 -3.26; Cu -1.25 -3.41 -1.19; Cu 1.31 -3.44 -1.21; Cu 3.78 0.96 -1.19; Cu -2.50 3.05 -1.17; Cu 0.08 -4.03 0.82; Cu -3.86 0.96 -1.24; Cu 0.02 -2.74 -3.30; N -3.29 0.76 2.65; Al -2.04 1.99 3.24; Al 0.92 2.70 3.27; N 2.60 2.19 2.71; Cu -2.51 1.66 -3.26; Cu 2.54 1.68 -3.26; Al -2.87 -0.95 3.28; Al 3.02 0.50 3.28; Cu 3.87 -2.14 0.83; Al 2.13 -2.42 3.24; Al -0.78 -3.14 3.25; N 0.91 -3.67 2.60; Cu -3.85 2.46 0.92; Cu -2.51 -2.72 -3.28; Cu 4.87 0.12 0.82; Cu 2.55 -2.72 -3.28; Cu -3.78 -0.51 -3.29; Cu 3.84 -0.51 -3.29; N 0.06 -0.22 5.18; Cu 1.26 3.86 -3.30; Cu 0.03 0.22 -5.35; Cu 5.09 -1.29 -1.18; N 4.71 0.02 2.74; N 3.82 -2.89 2.65; Cu -1.24 -1.97 -5.34; Cu 1.29 -1.97 -5.34; N -2.05 1.97 5.16; Cu -2.50 0.23 -5.34; N 0.91 2.70 5.19; Cu 2.56 0.22 -5.34; Al -0.36 1.49 5.75; Cu -1.24 2.41 -5.32; Cu 1.29 2.40 -5.34; N -2.89 -0.95 5.18; N 3.01 0.50 5.19; Al 1.74 -0.72 5.76; Al -1.20 -1.44 5.77; Al -4.99 1.21 3.25; N 2.15 -2.43 5.16; N -0.78 -3.15 5.17; Cu -5.05 1.67 -3.31; Al 5.11 -1.69 3.28; Cu -6.35 1.00 -1.24; Cu 5.06 -2.72 -3.27; Al -3.31 0.75 5.77; Al 2.60 2.20 5.77; Cu 3.81 -1.97 -5.33; Cu 6.47 -2.10 0.81; Al 0.90 -3.64 5.77; Cu -3.76 2.41 -5.33; N -4.99 1.23 5.16; Cu -5.03 0.21 -5.34; Cu 5.09 0.23 -5.34; Al 4.70 0.02 5.77; N 5.11 -1.69 5.18; Cu 0.04 -1.22 -7.40; Al 3.84 -2.90 5.77; Cu -1.23 0.97 -7.40; Cu 1.30 0.96 -7.43; N 6.80 -2.17 2.72; N -0.37 1.48 7.67; Cu -2.49 -1.22 -7.39; N 1.74 -0.72 7.67; N -1.21 -1.45 7.68; Cu 2.56 -1.23 -7.40; Cu 0.04 3.14 -7.40; Cu -1.23 -3.42 -7.39; Cu 1.30 -3.43 -7.39; Al 0.06 -0.22 8.26; Cu -3.76 0.97 -7.38; Cu 3.82 0.96 -7.41; N -3.31 0.75 7.68; N 2.59 2.20 7.68; Cu -2.49 3.15 -7.39; Cu 6.34 -1.97 -5.34; N 0.90 -3.64 7.68; Cu -6.30 2.40 -5.35; Al 0.90 2.69 8.26; Al -2.05 1.96 8.27; Al 3.00 0.49 8.26; Al -2.89 -0.96 8.28; Al 2.16 -2.42 8.27; Al -0.78 -3.15 8.28; N 4.70 0.01 7.68; Cu 5.08 -1.23 -7.38; N 3.85 -2.90 7.68; Al 6.80 -2.17 5.77; Cu -1.21 -0.48 -9.44; Cu 1.32 -0.49 -9.49; Cu 0.04 1.70 -9.49; Al -5.00 1.23 8.28; Cu -6.28 0.95 -7.41; Cu 0.06 -2.69 -9.43; Al 5.11 -1.69 8.28; Cu -2.49 1.70 -9.45; Cu 2.57 1.71 -9.50; Cu -2.48 -2.68 -9.40; Cu 2.57 -2.69 -9.45; Cu -3.75 -0.47 -9.43; N 0.05 -0.22 10.18; Cu 3.83 -0.48 -9.44; Cu 1.31 3.88 -9.44; N 6.80 -2.17 7.68; N 0.91 2.68 10.18; N -2.05 1.95 10.18; N 3.00 0.49 10.18; N -2.91 -0.96 10.19; N 2.16 -2.42 10.18; N -0.78 -3.14 10.19; Cu -5.01 1.70 -9.45; Al -0.36 1.48 10.82; Al -1.21 -1.43 10.81; Al 1.73 -0.72 10.82; Cu 5.09 -2.69 -9.43; Al 2.59 2.19 10.82; Al -3.33 0.75 10.83; N -5.00 1.23 10.18; Al 0.91 -3.64 10.83; N 5.11 -1.70 10.19; Cu 0.06 0.23 -11.60; Cu -1.21 -1.95 -11.44; Cu -2.45 0.24 -11.51; Al 4.68 0.00 10.81; Cu 1.31 -1.95 -11.56; Al 3.84 -2.92 10.83; Cu -1.22 2.45 -11.56; Cu 2.60 0.27 -11.60; Cu 1.30 2.45 -11.60; Cu 3.84 -1.92 -11.51; Cu -3.74 2.44 -11.58; Cu 5.12 0.26 -11.44; Cu -4.98 0.26 -11.56; Al 6.81 -2.18 10.81; Cu 6.36 -1.93 -11.44; Cu -6.28 2.43 -11.51"}, "run_times": ["relaxations with the learned potential PET-MAD, which propose the guest's sites, 4 runs (108 to 160 atoms): 190 to 718 s each on 16 vCPUs (AMD EPYC).", "r²SCAN relaxation, 14 runs (108 to 161 atoms): 95 to 912 s each on 8 vCPUs (AMD EPYC, AMD EPYC 9755, Intel Xeon).", "r²SCAN single point, with a search for lower electronic states, in the DFT code, 2 runs (108 to 160 atoms): 36 to 134 s each on one H200.", "r²SCAN single point, with a search for lower electronic states, in the DFT code, 9 runs (108 to 161 atoms): 411 to 1,234 s each on 16 vCPUs (AMD EPYC, AMD EPYC 9755, Intel Xeon).", "PBEsol stresses of the perfect crystal, for its lattice, in the DFT code (1 atoms): 4 s on 16 vCPUs (AMD EPYC).", "PBEsol single point, with a search for lower electronic states, in the DFT code, 4 runs (108 to 160 atoms): 22 to 120 s each on one H200.", "RPBE stresses of the perfect crystal, for its lattice, in the DFT code (1 atoms): 5 s on 16 vCPUs (AMD EPYC).", "RPBE single point, with a search for lower electronic states, in the DFT code, 3 runs (109 to 160 atoms): 30 to 138 s each on one H200.", "RPBE single point, with a search for lower electronic states, in the DFT code, 4 runs (108 to 161 atoms): 30 to 112 s each on one H100.", "PBEsol single point, with a search for lower electronic states, in the DFT code (161 atoms): 738 s on 16 vCPUs (AMD EPYC 9755).", "RPBE single point, with a search for lower electronic states, in the DFT code (161 atoms): 1,326 s on 16 vCPUs (Intel Xeon).", "r²SCAN relaxation (160 atoms): 32 s on one H200.", "r²SCAN relaxation, 8 runs (160 to 161 atoms): 729 to 3,297 s each on 16 vCPUs (AMD EPYC, Intel Xeon).", "r²SCAN relaxation, 5 runs (159 to 160 atoms): 31 to 52 s each on one H100.", "r²SCAN single point, with a search for lower electronic states, in the DFT code, 3 runs (160 to 161 atoms): 113 to 135 s each on one H100.", "PBEsol single point, with a search for lower electronic states, in the DFT code, 3 runs (160 to 161 atoms): 69 to 103 s each on one H100."]}